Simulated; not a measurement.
{"material": "amorphous SiO₂/largely crystalline HfO₂ with an oxide layer of 50% Mg and 50% Po, at 10.9×10¹⁴ cations/cm²", "family": "thinner and thicker dipole layers between amorphous silica and largely crystalline hafnia", "design": {"dopant": "Mg", "codopant": "Po", "share": 50, "cations": 12}, "added_cations_1e14_per_cm2": {"Mg": 5.44, "Po": 5.44}, "method": "Learned potentials made this structure. NEP89 quenched the two films, and PET-MAD relaxed them, and then, with every mass set to 25 u, melted the middle of the stack at 5000 K, held it at 3200 K for 4.5 ps, cooled it to 1400 K in 9 ps and then to 100 K, and relaxed it. r²SCAN at 500 eV (PAW, Γ point, dipole correction) then relaxed it for up to 12 steps, towards 0.12 eV/Å. Atoms tagged 0 stayed where the potentials put them, and those tagged 2 moved as one body. The undoped stacks' and crystalline oxides' values were calculated beforehand in the DFT code, with the same PAW files. A threshold shift is the vacuum step of a blank, which is the same stack with a layer of HfO₂, less this stack's. The blank's layer has as many cations as this one. What HSE06 adds to the blank is taken from a blank with eight. No cell was tested for whether bonds still join the silica to the hafnia.", "check_against_measurements": "At this dose the method failed its check. With La, Al and Y, mean shifts from the blank were 0.37 V off, where predicting no shift gives 0.29, though the three came out in the measured order. From the stack with no layer, which wasn't the check's zero, they were 0.20 V off. The measured values were interpolated or scaled from other doses, and the other elements and quantities are unchecked at this one. Measured with Mg alone, in other stacks: −0.2 V (Ritzenthaler et al., ICICDT 2015) and −0.5 V (Sato et al., VLSI Symposium 2008), both at unknown doses. No measured shift was compared for Po.", "limits": "There is no silicon channel, gate metal or fixed charge, and the layer was put at the interface by hand. The potentials have no explicit long-range electrostatics. PET-MAD's energies favour large dipoles more than r²SCAN's do, so it probably exaggerates differences between layers. The slab's free faces can set its gap. The melt's height is fixed by an assumed volume for each oxide, which the added thickness mostly repeats.", "note": "This is one small glass. Its step scatters from glass to glass by 0.6 to 1.2 V, depending on the layer, so only the mean of many is a prediction. A state's shares are as the DFT code divides it among the atoms, and another division would give other shares.", "zero_of_the_shifts": "The blank only adds HfO₂ to HfO₂, which should shift nothing, yet its vacuum step lies 0.41 ± 0.05 V from that of the stack with no layer, for an unknown cause. So the zero of these shifts is unsure by about that much, and those from the blank were mostly more negative than the measured ones.", "threshold_shift_of_all_cells_V": {"mean": -0.661, "standard_error": 0.072, "cells": 127, "mean_from_the_stack_with_no_layer": -0.252}, "r2SCAN": {"vacuum_step_hafnia_less_silica_eV": -0.939, "slab_gap_eV": 2.394, "highest_filled_state_shares": {"Si": 0.0, "O": 0.94, "Hf": 0.04, "Po": 0.0, "Mg": 0.01}, "lowest_empty_state_shares": {"Si": 0.01, "O": 0.48, "Hf": 0.02, "Po": 0.48, "Mg": 0.0}, "threshold_shift_V": -1.137, "largest_force_left_eV_per_angstrom": 1.77, "dopants": {"Mg": {"effective_coordination_number": 4.71, "oxygen_bond_angstrom": 2.05, "share_of_its_oxygens_on_Si": 0.46, "share_of_its_oxygens_on_Hf": 0.54}, "Po": {"effective_coordination_number": 3.64, "oxygen_bond_angstrom": 2.077, "share_of_its_oxygens_on_Si": 0.38, "share_of_its_oxygens_on_Hf": 0.52}}, "Si_O_Si_bridges": 38, "oxygens_on_one_Si": 20, "O_O_bonds": 0}, "structure_from_the_learned_potentials": {"cell_angstrom": [10.5, 10.5, 30.0], "elements": "Si Si Si O O Si O Si O O O O O Si O Si O Si O O O Si O O Si O O O O O Si Si Si O Si Si O Si O O O O Si O Si O O O O O Si Si O O O Si Si O O O Si O O Si O O O O O O O O Hf O O O Hf O O O O O O O O O O O Hf Hf O O O O Hf O Hf Hf Hf Hf Hf O O O O Hf O Hf O Hf Hf O O O O Hf O O Hf O Hf Hf Hf O O Hf Hf O Hf Hf O O O O Hf O O O O O O O O O Po O Po O O Mg O O Mg O Mg Mg Mg Po O O O O O O O Po O O O Po Mg Po O O", "tags": "100000100111101010100010000011111100110000011010001111111110111101101000122212212212222111111221112121211212122211211122211221112212212111221221111111111111111111111111111111", "positions_angstrom": [[4.481, 5.34, 11.599], [4.351, 6.326, 8.899], [2.448, 8.462, 8.05], [2.838, 4.144, 6.21], [7.627, 9.33, 5.352], [5.653, 1.527, 7.8], [5.227, 0.682, 9.113], [7.677, 0.293, 6.047], [6.146, 0.677, 6.48], [3.032, 1.361, 10.167], [5.788, 6.185, 12.086], [3.839, 6.257, 10.421], [2.071, 4.938, 17.727], [7.079, 5.138, 6.153], [9.712, 8.234, 10.384], [1.261, 4.443, 6.46], [2.539, 2.357, 12.575], [0.442, 7.311, 6.401], [4.046, 9.469, 10.828], [1.574, 8.473, 6.667], [0.241, 3.421, 5.659], [9.214, 2.897, 5.975], [4.959, 3.936, 10.966], [8.537, 1.519, 5.316], [8.112, 7.9, 5.983], [5.745, 7.101, 8.741], [7.882, 7.853, 7.604], [10.353, 6.924, 7.852], [9.497, 4.221, 9.947], [7.738, 9.979, 14.887], [0.212, 7.4, 9.425], [1.83, 1.967, 11.121], [6.13, 7.216, 13.272], [0.81, 6.031, 10.099], [7.291, 6.694, 8.593], [4.309, 4.074, 6.889], [1.782, 8.111, 17.414], [8.575, 0.245, 13.659], [3.362, 9.729, 8.398], [4.557, 2.524, 7.201], [8.149, 4.062, 5.591], [8.451, 0.153, 7.465], [8.473, 1.536, 8.333], [1.442, 3.419, 10.485], [3.834, 0.076, 9.664], [7.405, 5.312, 7.744], [1.436, 8.457, 9.299], [3.285, 7.091, 7.965], [7.002, 2.208, 8.403], [9.685, 7.836, 5.548], [4.03, 9.256, 12.411], [8.61, 5.086, 10.997], [7.86, 6.265, 10.065], [5.127, 6.807, 14.448], [9.392, 5.824, 12.171], [9.52, 2.001, 15.903], [3.775, 1.853, 13.425], [7.286, 1.014, 12.986], [5.301, 6.046, 18.825], [4.376, 4.826, 8.323], [4.345, 0.853, 16.141], [5.56, 8.74, 12.838], [4.675, 9.941, 15.534], [0.574, 4.474, 9.634], [0.984, 4.418, 8.08], [0.76, 0.861, 11.326], [2.875, 8.346, 13.005], [9.368, 2.627, 7.573], [8.822, 1.135, 9.831], [7.318, 6.586, 5.418], [1.026, 5.926, 5.822], [5.529, 4.662, 5.963], [1.074, 2.861, 20.553], [3.742, 6.457, 22.861], [6.23, 1.21, 24.62], [3.742, 9.956, 22.863], [6.541, 2.991, 20.532], [6.272, 6.457, 22.664], [1.025, 6.453, 22.684], [5.118, 2.891, 19.047], [6.229, 4.708, 24.618], [3.43, 1.203, 24.681], [5.273, 10.176, 18.959], [8.669, 8.204, 24.684], [0.984, 4.703, 24.641], [6.23, 8.213, 24.614], [8.999, 2.95, 22.869], [7.926, 9.745, 18.867], [6.613, 10.048, 20.514], [6.546, 6.397, 20.496], [0.089, 9.986, 19.018], [10.316, 4.735, 20.982], [2.792, 9.723, 19.703], [6.271, 9.964, 22.66], [2.281, 6.454, 24.264], [4.134, 0.278, 13.046], [1.16, 6.299, 20.628], [9.123, 4.736, 19.122], [10.117, 1.202, 23.164], [3.741, 4.691, 19.273], [7.522, 9.955, 24.248], [5.125, 8.176, 20.758], [1.026, 9.955, 22.683], [7.689, 8.239, 20.874], [2.93, 6.739, 19.782], [2.281, 2.952, 24.264], [0.033, 6.378, 14.995], [10.114, 4.701, 23.166], [10.21, 2.993, 19.043], [7.522, 6.454, 24.251], [2.281, 9.954, 24.265], [8.999, 9.952, 22.867], [0.044, 8.134, 21.003], [5.208, 2.592, 13.217], [6.274, 2.953, 22.661], [3.79, 1.157, 19.502], [6.624, 5.143, 16.176], [7.98, 6.553, 19.047], [7.522, 2.951, 24.25], [3.429, 8.204, 24.68], [4.86, 4.706, 23.145], [7.683, 9.526, 16.853], [9.177, 8.139, 19.458], [1.026, 2.948, 22.682], [3.745, 2.955, 22.865], [6.28, 3.317, 17.129], [2.358, 3.176, 16.924], [2.548, 2.805, 18.888], [4.86, 8.208, 23.142], [4.862, 1.206, 23.144], [3.272, 1.03, 17.355], [0.985, 8.205, 24.641], [8.668, 4.701, 24.682], [0.534, 2.578, 16.206], [10.115, 8.204, 23.166], [7.685, 4.689, 20.736], [10.317, 1.244, 21.055], [9.453, 5.256, 17.042], [0.986, 1.206, 24.641], [8.672, 1.2, 24.683], [2.624, 6.258, 15.366], [8.999, 6.454, 22.872], [3.428, 4.706, 24.679], [5.16, 1.2, 21.047], [1.944, 6.501, 13.562], [2.392, 1.341, 20.864], [8.769, 5.321, 15.141], [2.326, 4.558, 20.715], [7.642, 3.99, 11.794], [0.874, 6.309, 16.943], [7.628, 1.298, 20.423], [3.501, 1.889, 15.057], [1.145, 10.199, 20.76], [9.452, 8.537, 17.075], [9.014, 7.743, 12.221], [5.954, 10.322, 14.07], [9.822, 10.282, 10.775], [4.001, 8.328, 18.969], [8.298, 3.101, 15.828], [3.377, 5.206, 12.778], [7.577, 3.399, 18.613], [5.817, 1.508, 16.461], [0.002, 6.48, 19.002], [4.326, 4.03, 16.967], [9.203, 9.69, 12.635], [5.084, 6.481, 16.418], [9.083, 0.869, 17.035], [6.502, 7.982, 16.783], [9.622, 1.222, 14.446], [6.377, 2.466, 11.463], [9.247, 1.193, 19.242], [0.687, 9.73, 17.102], [7.664, 7.297, 13.652], [5.084, 4.709, 20.978]]}, "structure_after_r2SCAN": {"cell_angstrom": [10.5, 10.5, 30.0], "elements": "Si Si Si O O Si O Si O O O O O Si O Si O Si O O O Si O O Si O O O O O Si Si Si O Si Si O Si O O O O Si O Si O O O O O Si Si O O O Si Si O O O Si O O Si O O O O O O O O Hf O O O Hf O O O O O O O O O O O Hf Hf O O O O Hf O Hf Hf Hf Hf Hf O O O O Hf O Hf O Hf Hf O O O O Hf O O Hf O Hf Hf Hf O O Hf Hf O Hf Hf O O O O Hf O O O O O O O O O Po O Po O O Mg O O Mg O Mg Mg Mg Po O O O O O O O Po O O O Po Mg Po O O", "tags": "100000100111101010100010000011111100110000011010001111111110111101101000122212212212222111111221112121211212122211211122211221112212212111221221111111111111111111111111111111", "positions_angstrom": [[4.746, 5.344, 11.549], [4.351, 6.326, 8.899], [2.448, 8.462, 8.05], [2.838, 4.144, 6.21], [7.627, 9.33, 5.352], [5.653, 1.527, 7.8], [5.253, 0.666, 9.126], [7.677, 0.293, 6.047], [6.146, 0.677, 6.48], [3.006, 1.482, 9.929], [5.949, 6.393, 11.954], [3.887, 6.206, 10.431], [2.473, 5.85, 17.532], [7.079, 5.138, 6.153], [9.735, 8.326, 10.426], [1.261, 4.443, 6.46], [2.658, 2.431, 12.378], [0.442, 7.311, 6.401], [3.831, 9.605, 10.899], [1.574, 8.473, 6.667], [0.241, 3.421, 5.659], [9.214, 2.897, 5.975], [5.313, 3.971, 10.949], [8.537, 1.519, 5.316], [8.112, 7.9, 5.983], [5.745, 7.101, 8.741], [7.882, 7.853, 7.604], [10.353, 6.924, 7.852], [9.566, 4.289, 9.988], [7.883, 10.514, 14.787], [0.183, 7.481, 9.421], [1.888, 2.107, 10.962], [6.183, 7.469, 13.13], [0.832, 6.134, 10.102], [7.291, 6.694, 8.593], [4.309, 4.074, 6.889], [1.818, 8.8, 16.874], [8.922, 0.563, 13.624], [3.362, 9.729, 8.398], [4.557, 2.524, 7.201], [8.149, 4.062, 5.591], [8.451, 0.153, 7.465], [8.473, 1.536, 8.333], [1.57, 3.629, 10.48], [3.803, 0.122, 9.64], [7.405, 5.312, 7.744], [1.423, 8.51, 9.28], [3.285, 7.091, 7.965], [7.002, 2.208, 8.403], [9.685, 7.836, 5.548], [3.828, 9.208, 12.464], [8.681, 5.187, 11.034], [7.938, 6.296, 10.029], [5.262, 6.978, 14.346], [9.464, 5.955, 12.202], [9.773, 2.625, 15.689], [3.781, 1.689, 13.207], [7.803, 1.213, 12.62], [5.431, 6.714, 18.59], [4.376, 4.826, 8.323], [4.654, 1.467, 15.942], [5.471, 8.96, 12.745], [5.272, 10.538, 15.489], [0.609, 4.585, 9.622], [0.984, 4.418, 8.08], [0.743, 1.083, 11.133], [2.857, 8.001, 12.925], [9.368, 2.627, 7.573], [8.757, 1.18, 9.856], [7.318, 6.586, 5.418], [1.026, 5.926, 5.822], [5.529, 4.662, 5.963], [1.218, 3.579, 20.287], [3.85, 7.188, 22.598], [6.337, 1.942, 24.358], [3.85, 10.688, 22.6], [6.709, 3.701, 20.317], [6.379, 7.189, 22.401], [1.132, 7.184, 22.422], [5.334, 3.618, 18.762], [6.336, 5.44, 24.355], [3.538, 1.934, 24.418], [5.526, 10.873, 18.535], [8.777, 8.936, 24.421], [1.092, 5.435, 24.378], [6.337, 8.945, 24.351], [9.106, 3.681, 22.606], [8.058, 10.512, 18.623], [6.743, 10.763, 20.247], [6.703, 7.119, 20.257], [0.254, 10.643, 18.697], [10.431, 5.492, 20.715], [2.981, 10.484, 19.423], [6.379, 10.695, 22.397], [2.389, 7.186, 24.001], [3.522, 0.059, 13.301], [1.269, 7.072, 20.389], [9.304, 5.464, 18.91], [10.224, 1.933, 22.901], [3.825, 5.414, 19.145], [7.63, 10.686, 23.986], [5.27, 8.93, 20.464], [1.134, 10.686, 22.42], [7.816, 8.96, 20.584], [3.064, 7.511, 19.613], [2.388, 3.684, 24.001], [0.274, 6.975, 14.401], [10.221, 5.433, 22.904], [10.404, 3.749, 18.766], [7.63, 7.186, 23.988], [2.388, 10.686, 24.002], [9.106, 10.684, 22.604], [0.157, 8.87, 20.716], [5.352, 1.732, 12.696], [6.381, 3.684, 22.398], [3.928, 1.903, 19.183], [6.949, 5.824, 16.203], [8.124, 7.232, 18.789], [7.629, 3.683, 23.987], [3.537, 8.936, 24.417], [4.968, 5.438, 22.882], [7.257, 10.44, 16.749], [9.29, 8.866, 19.128], [1.134, 3.68, 22.419], [3.852, 3.687, 22.602], [6.486, 3.944, 16.977], [2.565, 4.127, 16.51], [2.759, 3.616, 18.579], [4.967, 8.939, 22.88], [4.969, 1.938, 22.881], [3.566, 1.729, 17.088], [1.093, 8.937, 24.378], [8.776, 5.433, 24.419], [0.772, 3.208, 15.965], [10.222, 8.936, 22.903], [7.822, 5.411, 20.506], [10.457, 1.972, 20.764], [9.8, 5.904, 16.76], [1.093, 1.937, 24.378], [8.779, 1.932, 24.42], [2.33, 5.523, 15.053], [9.107, 7.185, 22.609], [3.536, 5.437, 24.416], [5.277, 1.896, 20.739], [1.943, 6.102, 13.246], [2.53, 2.081, 20.542], [8.988, 5.853, 14.929], [2.428, 5.3, 20.554], [7.806, 4.028, 11.825], [1.007, 6.985, 16.7], [7.772, 2.02, 20.211], [3.828, 2.239, 14.724], [1.276, 10.913, 20.468], [9.385, 9.211, 16.849], [9.346, 7.933, 12.437], [6.201, 10.688, 13.665], [9.861, 10.366, 10.83], [4.112, 9.054, 18.7], [8.584, 3.75, 15.431], [3.725, 5.099, 12.779], [7.807, 4.077, 18.404], [6.164, 2.079, 16.335], [0.17, 7.205, 18.72], [4.627, 4.591, 16.512], [9.609, 9.878, 12.792], [5.394, 7.014, 16.368], [9.198, 1.656, 16.875], [6.596, 8.57, 16.743], [9.905, 1.647, 14.34], [6.815, 2.448, 11.14], [9.391, 1.92, 18.964], [0.553, 10.319, 16.702], [7.708, 7.722, 13.485], [5.227, 5.427, 20.75]]}, "run_times": ["melt and quench of 2 cells with the learned potential PET-MAD, 64 runs (174 atoms): 2,159 to 5,844 s each on 4 vCPUs (AMD EPYC, Intel Xeon).", "r²SCAN relaxation, 128 runs (174 atoms): 508 to 2,954 s each on 16 vCPUs (AMD EPYC, Intel Xeon).", "HSE06 single point, 4 runs (174 atoms): 959 to 1,443 s each on 16 vCPUs (AMD EPYC)."]}